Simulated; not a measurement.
{"material": "amorphous Ta₈₉La₁₁ oxide", "nominal_atomic_percent": {"La": 3.24, "O": 70.5, "Ta": 26.25}, "how_its_cells_were_made": "The learned potential PET-MAD-S 1.6 cooled 6 melts of about 102 atoms (starting temperature 4200 to 4500 K) at 93 to 99 K/ps, with its pressure corrected to DFT's, to 45% of their starting temperature, and then to 300 K in a few ps. VASP, in r²SCAN+rVV10 without spin, then relaxed each glass's atoms and volume at 0 K. Springs kept the hot anions from pairing. So fast a quench leaves more disorder than a real glass has, and the composition may really crystallise or unmix.", "cell": "Number 4 of 6. One cell's values scatter about the glass's.", "atoms_in_the_cell": {"La": 3, "O": 72, "Ta": 27}, "structure": {"method": "A learned potential's quench, last relaxed in r²SCAN+rVV10 by our DFT code.", "cubic_cell_side_angstrom": 11.366, "positions_angstrom": {"La": [[11.14, 10.29, 10.35], [5.48, 1.68, 6.82], [1.23, 9.59, 2.63]], "O": [[3.27, 3.62, 1.0], [3.11, 1.87, 8.15], [7.52, 1.49, 8.12], [5.31, 8.8, 5.63], [9.74, 0.29, 3.7], [7.5, 6.99, 1.24], [2.18, 3.6, 9.95], [10.51, 10.19, 7.97], [1.46, 7.5, 6.69], [8.07, 7.44, 6.3], [2.08, 4.99, 7.5], [8.89, 9.04, 1.37], [5.92, 3.41, 1.96], [0.98, 0.49, 6.46], [9.52, 1.05, 6.21], [0.95, 2.37, 1.59], [5.6, 8.63, 1.76], [3.84, 7.27, 11.3], [1.56, 11.19, 9.23], [2.59, 6.73, 9.43], [9.36, 5.57, 11.26], [2.8, 8.88, 4.34], [4.58, 4.34, 4.43], [7.22, 1.2, 3.15], [4.45, 8.33, 8.1], [6.59, 6.62, 8.47], [8.99, 8.07, 9.89], [2.6, 9.69, 7.01], [1.31, 5.54, 0.67], [7.43, 2.13, 5.45], [5.88, 5.77, 10.7], [10.91, 5.18, 2.51], [6.69, 11.05, 5.92], [7.84, 3.48, 10.07], [3.98, 3.63, 6.6], [5.76, 8.47, 10.24], [10.44, 7.11, 7.35], [6.76, 11.0, 9.92], [1.75, 3.18, 5.28], [7.11, 3.91, 7.33], [7.24, 9.14, 7.77], [10.78, 2.8, 3.76], [1.1, 0.46, 3.63], [2.54, 4.88, 3.28], [4.6, 5.33, 8.52], [7.43, 7.75, 3.98], [7.25, 10.19, 3.7], [11.34, 9.28, 5.34], [11.02, 3.34, 10.95], [7.0, 1.6, 0.35], [9.59, 3.94, 5.83], [9.42, 0.6, 10.27], [2.15, 7.48, 1.86], [3.67, 6.5, 5.8], [4.56, 11.03, 8.2], [11.1, 7.74, 0.61], [8.31, 4.0, 3.0], [11.24, 5.23, 9.09], [5.24, 3.15, 9.08], [3.5, 0.69, 5.78], [9.42, 2.03, 1.49], [1.86, 9.33, 0.1], [9.87, 6.23, 4.76], [3.5, 2.13, 3.34], [0.19, 7.67, 3.46], [11.27, 11.12, 1.31], [1.11, 5.86, 4.84], [8.64, 5.47, 8.68], [0.55, 7.88, 9.63], [4.84, 5.77, 2.13], [8.91, 10.03, 5.61], [9.8, 2.92, 8.44]], "Ta": [[4.25, 3.83, 2.62], [8.08, 0.43, 4.76], [10.7, 10.79, 6.32], [3.36, 3.72, 8.45], [8.43, 7.26, 8.1], [9.29, 7.4, 0.26], [4.61, 7.01, 9.41], [7.35, 8.78, 2.45], [1.15, 6.12, 2.77], [11.24, 7.32, 5.41], [5.83, 9.77, 8.85], [7.2, 9.03, 5.55], [10.88, 1.26, 2.42], [9.84, 4.39, 3.94], [1.77, 7.53, 11.22], [0.93, 6.56, 8.27], [7.78, 1.25, 10.0], [9.83, 4.22, 9.87], [2.52, 0.07, 7.71], [2.29, 1.54, 4.65], [3.47, 8.39, 5.93], [1.47, 3.67, 0.34], [5.53, 6.87, 0.91], [7.58, 2.46, 1.92], [8.7, 2.74, 6.91], [6.58, 4.62, 8.98], [2.96, 4.79, 5.39]]}}, "density": {"method": "The volume that VASP's r²SCAN+rVV10 gave after the learned potential's quench.", "known_error": "It was 4% from the measured density (root mean square) in 45 oxide glasses and dense films.", "g_per_cm3": 7.3}, "thermal_conductivity": {"method": "Calculated by the harmonic theory of Allen and Feldman, in r²SCAN+rVV10 without spin, by our plane-wave PAW DFT code. That relaxed the cell's atoms again at its volume, to 0.003 eV/Å, and found its force constants by perturbation theory, at 500 eV and Γ. They were interpolated to 4×4×4 wavevectors, with the long-ranged forces of the Born charges. A mode's diffusivity sums its couplings to the others by the heat flux, and we gave that sum's delta function a Gaussian's standard deviation of 1.1 meV, which is four spacings of the lower half of the modes. The modes have Bose–Einstein statistics, and the structure is frozen at every temperature. Anharmonicity, the long free paths of sound waves, any electrons' heat and a film's interfaces are left out.", "known_error": "It usually reads low, and it failed its check on films. For about 55 bulk oxide glasses at room temperature, it gave a median 0.8 of the measured value, and 0.65 to 1.1 for eight in ten. About a quarter of those were measured as diffusivities, which we multiplied by our own heat capacities. For 19 oxide and nitride films the median was 0.8 too, but that range was 0.5 to 1.6, and it predicted the changes between one laboratory's films no better than assuming none. In–Zn and In–Ga–Zn oxides read 0.45 to 0.75, and no oxide of Hf or Zr could be checked. Other temperatures are nearly unchecked, and the cold values can be much lower still, as Si₃N₄'s was at 100 K.", "at_300_k_w_per_m_k": 0.642, "along_x_y_and_z_at_300_k_w_per_m_k": [0.641, 0.631, 0.653], "by_temperature_w_per_m_k": {"100 K": 0.34, "150 K": 0.454, "200 K": 0.536, "250 K": 0.597, "300 K": 0.642, "400 K": 0.701, "500 K": 0.735, "600 K": 0.757}}, "dielectric_response": {"method": "Perturbation theory in r²SCAN+rVV10 by our DFT code, on a shifted 2×2×2 mesh, with the ions' part from the harmonic modes at Γ. One soft mode can dominate that part in a cell.", "known_error": "These weren't themselves checked against measurements. In 356 oxide cells both constants were a median 2% above those of a method in VASP, whose static constant erred by about 25% against measured oxides. That one was 1.6 to 1.8 times too high for five of nine films with much La or Zr, and only 0.4 to 0.6 of the four highest measured constants, those of Nb₂O₅, SrTa₂O₆, LaLuO₃ and a bismuth borate.", "electronic_dielectric_constant": 4.17, "static_dielectric_constant": 19.9, "mean_born_charges_e": {"La": 4.65, "O": -2.47, "Ta": 6.06}}, "run_times": ["r²SCAN+rVV10 relaxation, perturbation theory with a field and Allen–Feldman sums in our DFT code (102 atoms): 728 s on 16 vCPUs (AMD EPYC)."]}